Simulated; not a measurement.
{"formula": "SrNi2Ge", "space_group": "P6_3/mmc", "property": "relaxed structure and formation energy", "method": {"name": "r²SCAN", "program": "dft", "known_error": "On alloys and other crystals with few anions or none in our tests, it missed measured formation enthalpies by 0.05 eV per atom and volumes by 1.5% on average."}, "notes": ["A learned potential took the relaxation's first steps, and DFT finished it. No distortion of lower symmetry was looked for, except any that an order of spins or orbitals brings, so the crystal may be unstable against one.", "The hull is built from a list of measured and predicted phases of these elements, in the same method. Most of those were relaxed by a learned potential and then loosely by DFT, which in a few left the potential's cell as it was.", "In our tests the cohesive energies of 22 transition metals missed by 0.4 eV per atom on average, and a compound carries its elements' errors in proportion.", "The states at the Fermi level are averaged over about 0.1 eV.", "Our list of phases has no other structure of this formula, so none was compared."], "structure": {"cell": {"a": 4.092, "c": 10.502}, "sites": [["Sr", "2c", "1/3", "2/3", 0.25], ["Ni", "4f", "1/3", "2/3", 0.5329], ["Ge", "2a", 0, 0, 0]], "relaxed_in": "r²SCAN", "before_relaxation": {"source": "a calculated one from the Materials Project", "space_group": "P6_3/mmc", "cell": {"a": 4.088, "c": 10.527}, "sites": [["Sr", "2c", "1/3", "2/3", 0.25], ["Ni", "4f", "1/3", "2/3", 0.5335], ["Ge", "2a", 0, 0, 0]]}}, "values": {"formation_energy_eV_per_atom": -0.414, "energy_above_hull_meV_per_atom": 2, "cohesive_energy_eV_per_atom": 4.16, "band_gap_eV": 0.0, "states_at_fermi_level_per_eV_per_atom": 0.55, "unenhanced_sommerfeld_coefficient_mJ_per_K2_per_mol_of_atoms": 1.3, "density_g_per_cm3": 6.06, "volume_Å3_per_atom": 19.03, "magnetic_order": "none", "dimensions_of_bonding": 3, "is_polar": false, "nearest_neighbours_Å": {"Ni–Ge": 2.39, "Sr–Ni": 2.97}, "neighbours": {"Sr": "8 Ni (2 at 2.97 and 6 at 3.28 Å) and 6 Ge at 3.53 Å", "Ni": "3 Ge at 2.39 Å, 3 Ni at 2.46 Å and 4 Sr (1 at 2.97 and 3 at 3.28 Å)", "Ge": "6 Ni at 2.39 Å and 6 Sr at 3.53 Å [icosahedron]"}, "lowest_mixture_of_other_formulas": [{"formula": "SrNiGe", "space_group": "P2_13", "share_of_atoms": 0.75, "formation_energy_eV_per_atom": -0.554, "structure_is_by_analogy": true}, {"formula": "Ni", "share_of_atoms": 0.25}], "energy_above_that_mixture_meV_per_atom": 2}, "notes_on_the_results": {"notes": ["The formation energy is relative to fcc Sr (ferromagnetic in r²SCAN, unlike the real metal; the moments lower it by about 8 meV per atom), ferromagnetic fcc Ni and diamond Ge.", "The SrNiGe in the mixture lies 3 meV per atom below a measured form, which is in space group Pnma (COD 4335169).", "The relaxed crystal is itself among the listed phases, one from the Materials Project, and the Materials Project or the COD lists a sample in its space group.", "No lower state came from starting with parallel or opposed spins."]}, "run_times": {"relaxation_and_ground_state": ["r²SCAN single point, 10 runs (8 atoms): from 4 s (324 k-points, light settings) to 2.5 min (324 k-points, spin-polarised, light settings) on 4 vCPUs, summing to 6.2 min.", "r²SCAN single point, 2 runs (16 atoms, 200 k-points, spin-polarised, light settings): 23 to 47 s each on 16 vCPUs (AMD EPYC).", "r²SCAN relaxation (8 atoms, 324 k-points, 5 steps): 30 s on 4 vCPUs (AMD EPYC).", "r²SCAN single point with band energies (8 atoms, 400 k-points, bands at 138 k-points): 36 s on 4 vCPUs (Intel Xeon).", "Together these used 48 vCPU-minutes."]}}